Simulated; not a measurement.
{"formula": "YFe2SiP", "space_group": "I4mm", "property": "Bader charges", "method": {"name": "r²SCAN, with Bader's analysis of the density", "program": "our DFT code", "known_error": "In our tests on over 100 crystals, our DFT code's and VASP's mean charges of an element differed by 0.01 e in the median, and by about 0.3 e at most, in perchlorates, where our DFT code's match a calculation with all the electrons."}, "notes": ["A Bader charge is not an oxidation state: in a salt it's usually smaller, and in an alloy it also counts how the atoms share the space.", "Our own script averages the atoms' charges, and gives any maximum of the density on a bond between two like atoms of a non-metal or metalloid to those atoms.", "Electrons between the atoms, as in an electride, count as an atom's unless the density has a maximum there.", "The remaining notes are on the crystal's structure and ground state.", "r²SCAN puts the magnetic metals Cr, Fe and Co too low in energy beside many of their compounds, so one that has been made can seem unstable, most of all where that element is among its competing phases.", "r²SCAN can give a metal moments that are too large, or that the real one lacks, and can choose the wrong order."], "caution": "The crystal's structure or ground state is in some doubt; see the notes after the results.", "structure": {"cell": {"a": 3.888, "c": 9.782}, "sites": [["Y", "2a", 0, 0, 0], ["Fe", "4b", 0, 0.5, 0.2446], ["Si", "2a", 0, 0, 0.3723], ["P", "2a", 0, 0, 0.6221]], "relaxed_in": "r²SCAN", "starting_structure": "a calculated one from the Open Quantum Materials Database"}, "values": {"mean_charges_e": {"Y": 1.7, "Fe": 0.02, "Si": -0.41, "P": -1.33}, "mean_basin_volumes_Å3": {"Y": 14.3, "Fe": 12.5, "Si": 16.1, "P": 18.6}}, "ground_state": {"method": "r²SCAN", "program": "our DFT code", "energy_above_hull_meV_per_atom": 154, "magnetic_order": "antiferromagnetic"}, "notes_on_the_results": {"notes": ["The remaining notes are on the crystal's structure and ground state.", "In its magnetic order, a distortion strains the crystal by up to 1.4%, which is averaged out in the structure that is given."]}, "run_times": {"this_property": ["Our DFT code, r²SCAN single point with Bader charges (10 atoms, 640 k-points, spin-polarised): 50 s on 16 vCPUs (AMD EPYC)."]}}